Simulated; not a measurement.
{"formula": "CdAlCl4", "space_group": "P-1", "property": "spin–orbit splittings at the band edges", "method": {"name": "r²SCAN with spin–orbit coupling", "program": "dft", "known_error": "In our tests on 11 semiconductors with no atom heavier than tellurium, r²SCAN's split-off energies were typically 5% under the measured ones (in Carrier and Wei, arXiv:cond-mat/0403409), while its gaps are usually too narrow, and its spin splittings have had only one test against measurement (Sakano et al., arXiv:1205.3005)."}, "notes": ["The bands, and so the gap, were made self-consistent with spin–orbit coupling, with no atom moved.", "The crystal has an inversion, which with time reversal keeps every level twofold, so no band's spins are split.", "Coordinates of k are in the reciprocal axes of the conventional cell.", "The remaining notes are on the crystal's structure and ground state.", "The gap of a halide in r²SCAN+rVV10 is typically 25 to 35% too narrow, by our tests."], "values": {"r²SCAN_gap_without_the_coupling_eV": 3.36, "r²SCAN_gap_with_the_coupling_eV": 3.36, "valence_top_at": "zone-boundary point k = (0, 0.5, 0)", "conduction_bottom_at": "zone-boundary point k = (0, 0, 0.5)", "valence_spin_splitting_meV": 0, "valence_spin_splitting_coefficient_α_eV_Å": 0, "conduction_spin_splitting_meV": 0, "conduction_spin_splitting_coefficient_α_eV_Å": 0}, "structure": {"cell": {"a": 6.383, "b": 6.413, "c": 9.267, "alpha": 76.61, "beta": 83.77, "gamma": 60.19}, "sites": [["Cd", "2i", 0.0101, 0.0444, 0.356], ["Al", "2i", 0.3345, 0.4158, 0.2578], ["Cl", "2i", 0.028, 0.7682, 0.1715], ["Cl", "2i", 0.3171, 0.1411, 0.1688], ["Cl", "2i", 0.3334, 0.3343, 0.4923], ["Cl", "2i", 0.3417, 0.5701, 0.8249]], "relaxed_in": "r²SCAN+rVV10", "starting_structure": "a calculated one from the Materials Project"}, "ground_state": {"method": "r²SCAN+rVV10", "program": "dft", "energy_above_hull_meV_per_atom": 12, "magnetic_order": "none"}, "notes_on_the_results": {"notes": ["Without the coupling, neither edge is a threefold level that lies clear of the other bands, so no split-off energy is given."]}, "run_times": {"this_property": ["r²SCAN single point (12 atoms, 32 k-points): 10 s on 4 vCPUs (AMD EPYC).", "r²SCAN single point (12 atoms, 144 k-points): 8 s on 16 vCPUs (AMD EPYC).", "r²SCAN single point with band energies, 2 runs (12 atoms, 32 k-points): 7 s (bands at 44 k-points) and 15 s (bands at 145 k-points) on 16 vCPUs (AMD EPYC).", "r²SCAN+SOC single point with band energies (12 atoms, 32 k-points, with a search for the band edges over many further k-points): 14 s on 16 vCPUs (AMD EPYC).", "Together these used 12 vCPU-minutes."]}}